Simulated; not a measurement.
{"material": "amorphous SiO₂/largely crystalline HfO₂ with an oxide layer of 50% La and 50% Pr", "family": "dipole layers between amorphous silica and largely crystalline hafnia", "design": {"dopant": "Pr", "codopant": "La", "share": 50}, "added_cations_1e14_per_cm2": {"La": 3.63, "Pr": 3.63}, "method": "Learned potentials made this structure. NEP89 quenched the two films, and PET-MAD relaxed them, and then, with every mass set to 25 u, melted the middle of the stack at 5000 K, held it at 3200 K for 4.5 ps, cooled it to 1400 K in 9 ps and then to 100 K, and relaxed it. r²SCAN in our DFT code at 500 eV (PAW, Γ point, dipole correction) then relaxed it for up to 12 steps, towards 0.12 eV/Å. Atoms tagged 0 stayed where the potentials put them, and those tagged 2 moved as one body. The undoped stacks' and crystalline oxides' values were calculated beforehand in our DFT code, with the same PAW files. A threshold shift is the vacuum step of a blank, which is the same stack with a layer of HfO₂, less this stack's. The learned potential is poor for open 4f shells, so it melted La in place of Pr, and only the DFT relaxation tells the two apart. There Pr is trivalent, with its 4f electrons held in the core, so their levels are left out of the gap.", "check_against_measurements": "This method missed its check: for six elements, differences between mean shifts were 0.32 V off, where 0.25 was allowed and predicting no change gives 0.44. That supports a large change's direction, and not its size. The other quantities are unchecked. No measured shift was compared for Pr.", "limits": "There is no silicon channel, gate metal or fixed charge, and the layer was put at the interface by hand. The potentials have no explicit long-range electrostatics. PET-MAD's energies favour large dipoles more than r²SCAN's do, so it probably exaggerates differences between layers. The slab's free faces can set its gap. The melt's height is fixed by an assumed volume for each oxide, which the added thickness mostly repeats.", "note": "This is one small glass. Its step scatters from glass to glass by 0.6 to 1.2 V, depending on the layer, so only the mean of many is a prediction. A state's shares are as our DFT code divides it among the atoms, and another division would give other shares.", "caution": "Some of these results are doubtful; see the notes after them.", "zero_of_the_shifts": "The blank only adds HfO₂ to HfO₂, which should shift nothing, yet its vacuum step lies 0.26 ± 0.05 V from that of the stack with no layer, for an unknown cause. So the zero of these shifts is unsure by about that much, and those from the blank were mostly more negative than the measured ones.", "threshold_shift_of_all_cells_V": {"mean": -0.665, "standard_error": 0.074, "cells": 126, "mean_from_the_stack_with_no_layer": -0.4}, "r2SCAN": {"vacuum_step_hafnia_less_silica_eV": -0.197, "slab_gap_eV": 3.8, "highest_filled_state_shares": {"Si": 0.01, "O": 0.86, "Hf": 0.0, "La": 0.11, "Pr": 0.02}, "lowest_empty_state_shares": {"Si": 0.11, "O": 0.61, "Hf": 0.01, "La": 0.2, "Pr": 0.08}, "threshold_shift_V": -1.945, "largest_force_left_eV_per_angstrom": 0.069, "dopants": {"La": {"effective_coordination_number": 4.88, "oxygen_bond_angstrom": 2.37, "share_of_its_oxygens_on_Si": 0.57, "share_of_its_oxygens_on_Hf": 0.43}, "Pr": {"effective_coordination_number": 5.26, "oxygen_bond_angstrom": 2.398, "share_of_its_oxygens_on_Si": 0.62, "share_of_its_oxygens_on_Hf": 0.43}}, "Si_O_Si_bridges": 38, "oxygens_on_one_Si": 20, "O_O_bonds": 0}, "structure_from_the_learned_potentials": {"cell_angstrom": [10.5, 10.5, 30.0], "elements": "Si Si O O O Si O Si Si O O Si O O Si O O O O O O Si O O Si Si Si Si O O O Si O O O O Si O Si O O O O O Si O O O Si O O Si O Si O O Si O O O Si O Si O O O O O Si O Si O Hf O Hf O O O O O O O O O Hf Hf Hf Hf O O O O O O O Hf Hf Hf O O O O O Hf Hf O O O O Hf O Hf O O O Hf O Hf Hf O Hf O O Hf O O O O Hf Hf Hf O Hf O O O O O Hf O Hf O O O La O La La O Pr O O O O Pr La O Pr O O O O Pr O", "tags": "11010011101110000100101101000010011000100000001101111100010111110011101111111111112121212122211211222122222122221212212212121221212111212111122211111111111111111111", "positions_angstrom": [[6.78, 3.877, 15.978], [5.8, 7.585, 9.758], [6.332, 1.3, 5.432], [3.446, 5.313, 13.014], [5.314, 8.679, 8.639], [4.929, 1.329, 6.285], [5.735, 0.146, 15.637], [5.86, 9.183, 14.947], [1.461, 8.379, 15.478], [9.841, 3.925, 7.159], [4.654, 1.903, 11.994], [10.085, 10.296, 12.124], [2.389, 1.939, 10.763], [1.359, 10.039, 5.678], [8.41, 9.022, 7.626], [3.289, 8.158, 5.859], [5.456, 6.79, 6.655], [6.399, 2.702, 14.929], [3.045, 9.826, 7.871], [9.927, 9.384, 7.197], [4.665, 6.53, 10.21], [8.284, 3.799, 7.62], [0.161, 0.652, 10.857], [10.091, 0.578, 13.522], [10.483, 0.13, 6.324], [10.445, 7.398, 13.103], [7.74, 1.018, 6.206], [6.879, 6.454, 7.35], [4.402, 2.863, 6.366], [0.426, 1.409, 7.194], [0.105, 3.171, 11.694], [3.821, 6.833, 6.638], [3.861, 0.31, 5.595], [4.928, 9.072, 13.596], [5.814, 3.398, 17.24], [8.003, 7.577, 7.021], [0.567, 2.962, 7.585], [3.082, 6.84, 8.116], [0.786, 2.175, 10.658], [7.867, 2.301, 7.193], [8.279, 9.181, 9.218], [9.19, 0.723, 5.452], [6.716, 6.516, 8.969], [3.444, 5.372, 6.011], [4.472, 10.071, 8.645], [1.948, 3.514, 7.011], [3.162, 7.752, 11.947], [4.119, 0.069, 10.125], [2.856, 9.693, 6.241], [6.216, 5.318, 15.473], [2.534, 8.517, 14.288], [3.483, 5.843, 9.331], [5.698, 7.958, 15.978], [3.419, 8.927, 13.028], [8.104, 3.951, 9.212], [0.556, 2.949, 9.203], [3.469, 4.04, 6.961], [0.995, 6.311, 12.502], [7.447, 10.14, 6.988], [0.18, 8.777, 12.26], [9.2, 7.743, 18.091], [2.159, 7.512, 16.641], [2.575, 6.212, 12.047], [7.508, 3.34, 11.939], [3.98, 4.497, 8.466], [5.157, 0.792, 7.819], [2.388, 5.606, 10.485], [6.779, 0.571, 10.216], [3.517, 0.947, 11.364], [7.414, 4.981, 6.925], [7.514, 9.712, 10.545], [9.009, 6.658, 13.05], [7.587, 6.566, 20.472], [4.243, 5.195, 18.853], [7.637, 1.412, 20.421], [0.537, 0.777, 18.239], [1.975, 2.566, 13.875], [2.236, 0.278, 20.274], [3.434, 1.749, 16.072], [9.047, 8.888, 16.948], [2.062, 5.576, 19.949], [9.248, 0.332, 19.89], [2.321, 9.592, 24.56], [5.881, 7.953, 20.819], [2.319, 2.908, 23.034], [2.426, 3.96, 18.793], [5.818, 8.157, 23.04], [5.001, 1.442, 17.042], [4.069, 6.753, 22.554], [5.819, 2.663, 20.886], [9.32, 9.588, 24.564], [7.568, 9.275, 22.747], [2.318, 1.532, 24.507], [9.25, 7.798, 21.051], [7.741, 2.873, 19.008], [4.071, 0.242, 24.132], [9.102, 0.228, 17.737], [9.03, 4.36, 18.35], [2.319, 6.782, 24.509], [0.569, 9.275, 22.744], [0.572, 6.754, 22.553], [9.036, 1.254, 16.087], [0.569, 4.025, 22.741], [5.819, 2.908, 23.034], [7.57, 0.241, 24.133], [2.317, 4.34, 24.561], [7.567, 6.755, 22.554], [2.566, 4.452, 16.926], [4.068, 1.504, 22.55], [7.57, 5.492, 24.133], [0.572, 1.503, 22.549], [9.319, 2.908, 23.034], [9.461, 5.526, 20.006], [5.82, 4.336, 24.563], [7.754, 7.979, 18.914], [4.069, 5.492, 24.135], [7.57, 1.504, 22.55], [5.911, 9.254, 19.17], [0.57, 5.491, 24.132], [9.32, 6.778, 24.507], [0.492, 1.635, 20.192], [4.069, 4.026, 22.746], [2.334, 7.901, 20.859], [9.319, 8.158, 23.038], [0.392, 3.359, 18.782], [4.072, 9.278, 22.743], [9.319, 1.528, 24.503], [7.115, 0.288, 18.358], [2.32, 8.158, 23.037], [3.968, 1.256, 20.428], [0.57, 0.242, 24.13], [4.33, 7.873, 18.764], [4.052, 6.632, 20.373], [9.335, 2.587, 20.994], [5.819, 9.586, 24.568], [7.402, 9.13, 14.415], [9.32, 4.338, 24.561], [2.312, 2.748, 20.769], [5.852, 3.985, 19.341], [5.789, 5.44, 20.808], [0.51, 6.824, 20.51], [5.82, 1.526, 24.501], [7.57, 4.026, 22.744], [5.816, 6.777, 24.509], [3.943, 3.244, 13.959], [8.338, 4.037, 16.404], [7.829, 1.009, 14.116], [6.243, 2.693, 10.307], [4.376, 0.024, 18.43], [1.01, 1.606, 15.502], [9.251, 6.317, 17.334], [7.244, 5.35, 18.775], [6.533, 8.418, 10.924], [2.948, 10.355, 12.423], [9.125, 4.692, 11.314], [2.16, 9.362, 18.41], [8.481, 10.015, 11.813], [4.114, 6.218, 16.689], [5.8, 0.132, 20.605], [4.105, 2.567, 18.861], [1.193, 9.816, 16.126], [0.118, 8.009, 18.856], [8.001, 6.965, 15.273], [0.152, 7.685, 14.724]]}, "structure_after_r2SCAN": {"cell_angstrom": [10.5, 10.5, 30.0], "elements": "Si Si O O O Si O Si Si O O Si O O Si O O O O O O Si O O Si Si Si Si O O O Si O O O O Si O Si O O O O O Si O O O Si O O Si O Si O O Si O O O Si O Si O O O O O Si O Si O Hf O Hf O O O O O O O O O Hf Hf Hf Hf O O O O O O O Hf Hf Hf O O O O O Hf Hf O O O O Hf O Hf O O O Hf O Hf Hf O Hf O O Hf O O O O Hf Hf Hf O Hf O O O O O Hf O Hf O O O La O La La O Pr O O O O Pr La O Pr O O O O Pr O", "tags": "11010011101110000100101101000010011000100000001101111100010111110011101111111111112121212122211211222122222122221212212212121221212111212111122211111111111111111111", "positions_angstrom": [[6.422, 4.013, 15.652], [5.773, 7.569, 9.755], [6.332, 1.3, 5.432], [3.136, 5.477, 13.035], [5.314, 8.679, 8.639], [4.929, 1.329, 6.285], [5.441, 0.265, 15.351], [5.627, 9.28, 14.73], [1.159, 8.355, 15.268], [9.841, 3.925, 7.159], [4.593, 1.864, 11.983], [9.955, 10.365, 12.044], [2.372, 1.978, 10.7], [1.359, 10.039, 5.678], [8.41, 9.022, 7.626], [3.289, 8.158, 5.859], [5.456, 6.79, 6.655], [6.111, 2.847, 14.585], [3.045, 9.826, 7.871], [9.927, 9.384, 7.197], [4.644, 6.512, 10.22], [8.284, 3.799, 7.62], [0.112, 0.703, 10.814], [9.923, 0.625, 13.443], [10.483, 0.13, 6.324], [10.171, 7.412, 12.898], [7.74, 1.018, 6.206], [6.879, 6.454, 7.35], [4.402, 2.863, 6.366], [0.426, 1.409, 7.194], [0.103, 3.235, 11.666], [3.821, 6.833, 6.638], [3.861, 0.31, 5.595], [4.671, 9.014, 13.42], [5.453, 3.499, 16.896], [8.003, 7.577, 7.021], [0.567, 2.962, 7.585], [3.082, 6.84, 8.116], [0.77, 2.21, 10.655], [7.867, 2.301, 7.193], [8.279, 9.181, 9.218], [9.19, 0.723, 5.452], [6.716, 6.516, 8.969], [3.444, 5.372, 6.011], [4.472, 10.071, 8.645], [1.948, 3.514, 7.011], [2.885, 7.799, 11.726], [4.038, 0.037, 10.116], [2.856, 9.693, 6.241], [5.825, 5.448, 15.161], [2.269, 8.42, 14.1], [3.466, 5.835, 9.326], [5.497, 8.099, 15.822], [3.162, 8.913, 12.87], [8.104, 3.951, 9.212], [0.556, 2.949, 9.203], [3.469, 4.04, 6.961], [0.702, 6.332, 12.237], [7.447, 10.14, 6.988], [-0.045, 8.81, 12.119], [8.833, 7.887, 17.777], [1.816, 7.513, 16.463], [2.328, 6.262, 11.933], [7.499, 3.112, 11.918], [3.98, 4.497, 8.466], [5.157, 0.792, 7.819], [2.329, 5.554, 10.416], [6.61, 0.5, 10.048], [3.435, 0.943, 11.336], [7.414, 4.981, 6.925], [7.419, 9.717, 10.478], [8.738, 6.666, 12.803], [7.214, 6.676, 20.142], [3.874, 5.301, 18.516], [7.26, 1.538, 20.095], [0.182, 0.87, 17.926], [1.747, 2.508, 13.628], [1.862, 0.415, 19.989], [3.073, 1.709, 15.904], [8.684, 9.02, 16.628], [1.685, 5.698, 19.546], [8.866, 0.46, 19.565], [1.938, 9.701, 24.22], [5.509, 8.057, 20.492], [1.936, 3.017, 22.694], [2.09, 4.065, 18.4], [5.435, 8.266, 22.7], [4.687, 1.499, 16.816], [3.686, 6.862, 22.214], [5.444, 2.772, 20.553], [8.937, 9.697, 24.225], [7.185, 9.384, 22.407], [1.935, 1.641, 24.167], [8.87, 7.896, 20.713], [7.368, 3.002, 18.671], [3.688, 0.352, 23.792], [8.722, 0.354, 17.441], [8.662, 4.478, 18.015], [1.936, 6.891, 24.17], [0.186, 9.384, 22.404], [0.189, 6.863, 22.213], [8.737, 1.441, 15.841], [0.186, 4.134, 22.402], [5.436, 3.018, 22.694], [7.187, 0.35, 23.793], [1.934, 4.449, 24.221], [7.184, 6.864, 22.214], [2.339, 4.472, 16.516], [3.685, 1.613, 22.21], [7.186, 5.601, 23.793], [0.188, 1.612, 22.209], [8.936, 3.017, 22.694], [9.087, 5.628, 19.672], [5.437, 4.446, 24.223], [7.391, 8.109, 18.596], [3.686, 5.601, 23.795], [7.187, 1.613, 22.21], [5.556, 9.35, 18.865], [0.187, 5.6, 23.792], [8.936, 6.888, 24.167], [0.135, 1.769, 19.854], [3.686, 4.135, 22.406], [1.957, 8.005, 20.508], [8.936, 8.267, 22.698], [0.041, 3.489, 18.391], [3.689, 9.387, 22.403], [8.936, 1.637, 24.163], [6.712, 0.428, 18.025], [1.937, 8.267, 22.697], [3.616, 1.361, 20.108], [0.187, 0.352, 23.79], [3.985, 7.964, 18.436], [3.665, 6.729, 20.036], [8.969, 2.715, 20.647], [5.436, 9.695, 24.228], [7.144, 9.227, 14.156], [8.937, 4.447, 24.221], [1.938, 2.886, 20.404], [5.488, 4.104, 19.012], [5.405, 5.543, 20.479], [0.128, 6.908, 20.175], [5.437, 1.635, 24.162], [7.187, 4.135, 22.404], [5.433, 6.886, 24.169], [3.578, 3.346, 13.93], [7.973, 4.237, 16.058], [7.553, 1.17, 13.829], [6.161, 2.64, 10.288], [4.006, 0.115, 18.189], [0.705, 1.566, 15.305], [8.89, 6.457, 17.033], [6.87, 5.476, 18.444], [6.508, 8.402, 10.918], [2.732, 10.379, 12.34], [9.03, 4.655, 11.3], [1.803, 9.437, 18.177], [8.349, 10.176, 11.708], [3.834, 6.37, 16.407], [5.457, 0.231, 20.308], [3.769, 2.676, 18.544], [0.894, 9.812, 15.86], [-0.259, 8.136, 18.553], [7.673, 7.044, 15.017], [-0.146, 7.649, 14.52]]}, "notes_on_the_results": {"known_limit": "Where our DFT code holds a lanthanide's 4f shell in the core, it uses pslibrary's PAW files with an added f projector. That projector was set by agreement with VASP, so a repeat in VASP isn't wholly independent. "}, "run_times": ["melt and quench of 2 cells with the learned potential PET-MAD, 64 runs (164 atoms): 2,612 to 6,873 s each on 4 vCPUs (AMD EPYC, Intel Xeon).", "r²SCAN relaxation in our DFT code, 126 runs (164 atoms): 172 to 1,145 s each on 16 vCPUs (AMD EPYC, Intel Xeon).", "HSE06 single point in our DFT code, 4 runs (164 atoms): 485 to 807 s each on 16 vCPUs (AMD EPYC, Intel Xeon)."]}